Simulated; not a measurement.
{"title": "Selective deposition: binding and first reactions of SnCl₄ [tin tetrachloride] on Si(110), with one H on each top Si atom", "notation": "A star marks what is bound to the surface.", "series": [{"series": "Selective deposition: SnCl₄ [tin tetrachloride] on each surface", "what_changes": "the surface"}, {"series": "Selective deposition: each precursor on Si(110), with one H on each top Si atom", "what_changes": "the precursor"}], "method": {"slab": "The slab was cut from the bulk crystal, with 5 atomic layers and an H-capped back. The lowest layer and its H are held. For this record DFT relaxed all but the 24 held atoms of the slab's 84 (Si₆₀H₂₄), in a periodic cell of 11.53 by 10.87 Å at 90° (1.25 nm²) that is 27.5 Å high.", "dft": "Plane-wave PAW DFT, with a cutoff of 510 eV (around which the plane waves fade out), a 2×2 mesh of k-points shifted from Γ by 0.5 and 0.5 of a step, Gaussian smearing of 0.01 eV and a dipole correction. Each gas is one molecule in a box, at the same cutoff. Structures were converged on r²SCAN+rVV10's own forces, to 0.03 eV/Å unless a doubt says otherwise, by our optimiser, in which a learned potential only chooses the next point. Each energy is then a single point with a search for lower electronic states, magnetic ones included. The values in HSE06-D3(BJ), optB88-vdW, rev-vdW-DF2 and ωB97M-V are such single points on r²SCAN+rVV10's structures, and not those methods' own minima or saddles. ωB97M-V was run only where r²SCAN+rVV10 gives the slab a gap of over 1.2 eV in all the states concerned.", "search_for_poses": "Poses of the whole molecule were proposed by the learned potential PET-MAD-S 1.6.0 and another learned potential, from 208 starts and by brief heating. DFT relaxed 6 of the lowest. The bound state is the lowest that stayed whole, of those and of the reactions' own starts, and a lower one may exist.", "search_for_reactions": "The sorts of reaction were chosen by rule, from the molecule's groups and the face's sites. Each was searched with the potential PET-MAD (PET-MAD-S 1.6, learned from r²SCAN without spin), with D3(BJ) added, from many docked starts at a few sites of each kind and from the lowest poses, by climbing from half-made bonds and by driving them. A second search with a learned potential proposed further paths. DFT followed the likeliest paths of the likeliest sorts, going by their tops and by how firmly their products are held. A product is its own path's, and a lower one may lie at another site. A saddle has a negative curvature in DFT, and was followed down on both sides. No barrier was searched for between the gas, the bound state and a path's own start. A lower path, or another reaction altogether, may exist.", "warnings": "The optimiser's points go through the program's interface for dynamics, which can warn of a trajectory's energy whenever the search jumps to an unrelated structure. A real change of electronic state at a given structure shows against its single point, and is then listed as a doubt.", "states": "All of these are r²SCAN+rVV10's, unless a key names another method. An atom's number is its place in the cell, and a bonded neighbour is any atom within about 1.3 times the sum of the covalent radii, which at a saddle can be a mere contact. Energies count from the surface before the step, with any arriving gas far away. An imaginary wavenumber is from DFT's curvature along a direction that the optimiser's model gave, so its size is a lower limit. Bader's charges are left out where their basins were doubtful, and on a slab with covalent bonds between like atoms, where their signs can mislead. Löwdin's are on another scale, and are too positive by the electrons that their orbitals miss, as their mean shows. A slab's gap and edges are those of the whole thin slab at its k-points, surface states and underside included, so they aren't the material's own. Those points omit Γ, so they can overstate even the slab's gap, and serve only to compare states. Where a molecule has no bound empty level, its LUMO is a state of its box. The dipole is the whole cell's, and is positive where its positive end is on top. Lists of vibrations hold the other atoms still, and so can give a smaller imaginary one. Positions are those of the molecule and the atoms that hold it, with the vacuum along +z."}, "known_errors": ["This method's transition states missed our check against measurements: r²SCAN+rVV10 put 18 of 19, mostly of small molecules on silicon and metals, lower against the gas than experiments do, and was off by 0.38 eV on average (76% of their mean size, or 3.7 decades in a rate at 250 °C), and rev-vdW-DF2 by 0.30 eV (59%). A second check judged r²SCAN+rVV10's mean errors by pass marks that we fixed beforehand. Its measurements are mostly of small molecules, and its desorptions mostly of weakly bound ones, near 200 K. The 55 free-energy barriers to desorption from metals were 22% off, mostly too high, which passes, but is no better than guessing one value for all (rev-vdW-DF2 was 30% off, mostly too low, and misses). Without Au and Ag r²SCAN+rVV10's error is 32%, which would miss. The 31 on bare oxides and graphite were 18% off, which passes (rev-vdW-DF2 was 29% off, and misses). The 20 prefactors of desorption were 1.5 decades off, mostly too high, which only just passes, but is no better than guessing one value for all. The 16 free-energy barriers to a first reaction on metals were 26% off, mostly too low, which misses (rev-vdW-DF2 was 26% off, mostly too low, and misses). The 14 free-energy barriers to a layer's decomposition on metals were 51% off, mostly too high, which misses, and is no better than guessing one value for all (rev-vdW-DF2 was 50% off, and misses). The worst was four times too high, in a perfect layer that left its fragments no free site, and 3 more layers gave no value. The 10 chances that a precursor reacts at a collision were 4.2 decades off, too high in 8, which misses, and is no better than guessing one value for all (rev-vdW-DF2 was 4.0 decades off, too high in 8, and misses). About half of those references are our estimates from the dose that saturates a face, whereas the calculation is for its best site. The 12 chances that H₂ or CH₄ reacts at a collision with a metal were 1.6 decades off, too high in 12, which passes (rev-vdW-DF2 was 1.0 decades off, too high in 10, and passes). The 43 full layers' densities were 27% off, which misses. On metals the outcome was right for 42 of 43 molecules that react on heating, and 18 of 27 that leave whole, which misses. Another 5 of its slowest cases hadn't ended. No rate was checked for a precursor of Mo, Ru or Hf, on a native oxide, or for any precursor on a layer.", "In r²SCAN+rVV10, 39 bound states moved by 0.02 eV on average (1% of the binding), and by 0.2 eV at most. The tops of 34 fastest reactions moved by 0.11 eV (11% of the barrier): four were lower by 0.1 to 0.5 eV, and three were higher, the worst by 0.8 and 1.2 eV. Once a slower reaction's top fell by 0.5 eV, which made it the fastest. Both searches share their potentials and their rules for sites, so they can miss the same path.", "Outside the rates, energies are electronic ones, extrapolated to no smearing, with no zero-point, thermal or entropy terms and no spin–orbit coupling. They hold for this slab and coverage, and the slab's size wasn't varied for this case.", "The face is one ideal slab, without steps, defects or impurities other than any that its description names, and it carries one such molecule in each cell.", "These are calculated steps on ideal slabs, and no forecast of whether or where a film grows, even where the methods agree. A rule that we built on such steps called 22 of 50 published cases of selective deposition rightly (44%), where always saying “no selectivity” gets 25."], "binding": {"value": {"quantity": "adsorption energy, which is negative where it binds. With its sign turned it's the barrier to desorption, if none lies in the way of adsorption", "eV": {"r²SCAN+rVV10": -0.35, "HSE06-D3(BJ)": -0.49, "optB88-vdW": -0.48, "rev-vdW-DF2": -0.34, "ωB97M-V": -0.43}, "agreement": "The slab's 5 methods with dispersion agree on the sign, and span 0.15 eV, or 43% of r²SCAN+rVV10's value."}, "relaxed_poses_above_the_lowest_in_r²SCAN+rVV10_eV": "0.00, 0.00, 0.00, 0.01, 0.02, 0.02. These are the relaxations' own energies, before any search for a lower magnetic state.", "held_by": "no bond or hydrogen bond, going by distances", "shortest_distances_Å": {"its Sn to the face's H": 3.23}, "states": {"the surface alone": {"bonded_neighbours_Å": {"Si57": "H81 1.50, Si50 2.34, Si52 2.34, Si39 2.35", "H76": "Si52 1.50"}, "loewdin_charges_e": {"Si57": 0.14, "H76": -0.05, "mean of all atoms": 0.04}, "gap_eV": {"r²SCAN+rVV10": 2.07, "HSE06-D3(BJ)": 2.5}, "band_edges_from_the_vacuum_eV": {"r²SCAN+rVV10": {"highest_filled": -5.3, "lowest_empty": -3.23}, "HSE06-D3(BJ)": {"highest_filled": -5.52, "lowest_empty": -3.02}}, "dipole_e_Å": 0.0}, "the free molecule": {"bonded_neighbours_Å": {"Sn85": "Cl89 2.30, Cl87 2.30, Cl88 2.30, Cl86 2.30", "Cl89": "Sn85 2.30"}, "loewdin_charges_e": {"Sn85": 1.33, "Cl89": -0.27, "mean of all atoms": 0.05}, "homo_lumo_gap_eV": {"r²SCAN+rVV10": 4.75, "HSE06-D3(BJ)": 5.72}}, "the bound molecule": {"bonded_neighbours_Å": {"Si57": "H81 1.49, Si52 2.34, Si50 2.34, Si39 2.35", "H76": "Si52 1.50", "Sn85": "Cl86 2.30, Cl88 2.30, Cl89 2.30, Cl87 2.30", "Cl89": "Sn85 2.30"}, "loewdin_charges_e": {"Si57": 0.14, "H76": -0.08, "Sn85": 1.32, "Cl89": -0.26, "mean of all atoms": 0.04}, "gap_eV": {"r²SCAN+rVV10": 1.31, "HSE06-D3(BJ)": 1.85}, "dipole_e_Å": -0.02}}, "vibrations": {"method": "r²SCAN+rVV10, harmonic, with imaginary wavenumbers written as negative", "moving_atoms": "Cl4Sn", "zero_point_energy_less_the_reactants_eV": 0.01, "wavenumbers_per_cm": [396, 393, 392, 356, 123, 123, 121, 97, 97, 40, 32, 29, 23, 16, 6]}, "positions_Å": "Si39 7.69 12.23 12.98; Si50 5.76 9.51 14.88; Si52 9.61 9.51 14.86; Si57 7.69 10.85 14.89; H76 9.61 8.59 16.04; H81 7.70 11.72 16.10; Sn85 9.61 8.09 19.23; Cl86 9.61 8.10 21.53; Cl87 11.50 9.17 18.50; Cl88 9.61 5.91 18.50; Cl89 7.72 9.17 18.49"}, "reactions": [{"sort": "a swap of its Cl for the hydrogen of the face's Si–H", "equation": "Si–H* + SnCl₄ → Si–Cl* + SnHCl₃", "reacting_bonds": {"where_the_path's_search_began": "at a SiH bonded to three Si", "bonds_to_form": ["Si52–Cl86", "Sn85–H76"], "bonds_to_break": ["Si52–H76"], "bonds_free_to_break_or_stay": ["Sn85–Cl86"]}, "outcome": "One saddle was found on the path.", "clusters": "A value “on a cluster” is the slab's in HSE06-D3(BJ), plus the named method's less HSE06-D3(BJ)'s on H10Cl4Si4Sn, which is cut from each structure around the reacting atoms, with H on its 7 cut bonds. A gas is its own cluster. Those runs are the DFT code's, all-electron and scalar-relativistic, with the functionals in x2c-TZVPPall with added diffuse functions, and with no counterpoise correction. CCSD(T) is on restricted Hartree–Fock orbitals, with a frozen core and frozen natural orbitals, in x2c-TZVPPall, and MP2 adds the step to x2c-QZVPPall with diffuse functions, without extrapolating. Whatever the cluster leaves out, such as most of a molecule's binding by dispersion, stays the hybrid's. As a test of the cut, the change from r²SCAN+rVV10 to HSE06-D3(BJ) in the barrier differs by 0.07 eV between cluster and slab, or 6% of that value.", "values": [{"quantity": "barrier, from the bound molecule to the highest saddle", "eV": {"r²SCAN+rVV10": 1.39, "HSE06-D3(BJ)": 1.4, "optB88-vdW": 1.28, "rev-vdW-DF2": 1.26}, "agreement": "The slab's 4 methods with dispersion span 0.14 eV, or 10% of r²SCAN+rVV10's value."}, {"quantity": "energy of the highest saddle, from the reactants apart", "eV": {"r²SCAN+rVV10": 1.04, "CCSD(T) on a cluster": 1.19, "HSE06-D3(BJ)": 0.91, "optB88-vdW": 0.8, "rev-vdW-DF2": 0.92, "ωB97M-V on a cluster": 1.08}, "agreement": "The slab's 4 methods with dispersion agree on the sign, and span 0.24 eV, or 23% of r²SCAN+rVV10's value."}, {"quantity": "reaction energy with all the products on the surface, from the reactants apart", "eV": {"r²SCAN+rVV10": -0.45, "CCSD(T) on a cluster": -0.58, "HSE06-D3(BJ)": -0.64, "optB88-vdW": -0.59, "rev-vdW-DF2": -0.48, "ωB97M-V on a cluster": -0.64}, "agreement": "The slab's 4 methods with dispersion agree on the sign, and span 0.19 eV, or 42% of r²SCAN+rVV10's value."}, {"quantity": "reaction energy with the by-product in the gas, from the reactants apart", "eV": {"r²SCAN+rVV10": -0.18, "CCSD(T) on a cluster": -0.21, "HSE06-D3(BJ)": -0.25, "optB88-vdW": -0.23, "rev-vdW-DF2": -0.22, "ωB97M-V on a cluster": -0.26}, "agreement": "The slab's 4 methods with dispersion agree on the sign, and span 0.07 eV, or 39% of r²SCAN+rVV10's value."}, {"quantity": "desorption energy of the by-product, which includes the surface's relaxation afterwards, with no barrier searched for", "eV": {"r²SCAN+rVV10": 0.27, "CCSD(T) on a cluster": 0.37, "HSE06-D3(BJ)": 0.39, "optB88-vdW": 0.37, "rev-vdW-DF2": 0.25, "ωB97M-V on a cluster": 0.38}, "agreement": "The slab's 4 methods with dispersion agree on the sign, and span 0.14 eV, or 52% of r²SCAN+rVV10's value."}], "states": [{"state": "the path's start", "is": "a minimum", "energy_eV": -0.24, "lengths_Å": {"Si52–Cl86": 3.82, "Sn85–H76": 3.79, "Si52–H76": 1.49, "Sn85–Cl86": 2.3}, "bonded_neighbours_Å": {"Si52": "H76 1.49, Si57 2.34, Si59 2.34, Si47 2.35", "H76": "Si52 1.49", "Sn85": "Cl88 2.29, Cl87 2.29, Cl89 2.30, Cl86 2.30", "Cl86": "Sn85 2.30"}, "loewdin_charges_e": {"Si52": 0.14, "H76": -0.06, "Sn85": 1.32, "Cl86": -0.26, "mean of all atoms": 0.04}, "gap_eV": {"r²SCAN+rVV10": 1.3, "HSE06-D3(BJ)": 1.84}, "dipole_e_Å": 0.02}, {"state": "the saddle", "is": "a saddle", "energy_eV": 1.04, "lengths_Å": {"Si52–Cl86": 2.53, "Sn85–H76": 1.86, "Si52–H76": 1.91, "Sn85–Cl86": 2.57}, "angles_deg": {"H76–Si52–Cl86": 73, "Sn85–Cl86–Si52": 84, "Si52–H76–Sn85": 129, "Cl86–Sn85–H76": 73}, "imaginary_wavenumber_per_cm": 147, "bonded_neighbours_Å": {"Si52": "Si59 2.34, Si57 2.34, Si47 2.45, Cl86 2.53", "H76": "Sn85 1.86", "Sn85": "H76 1.86, Cl87 2.32, Cl88 2.32, Cl89 2.38, Cl86 2.57", "Cl86": "Si52 2.53, Sn85 2.57"}, "loewdin_charges_e": {"Si52": 0.31, "H76": -0.15, "Sn85": 1.19, "Cl86": -0.3, "mean of all atoms": 0.04}, "gap_eV": {"r²SCAN+rVV10": 1.0, "HSE06-D3(BJ)": 1.42}, "dipole_e_Å": -0.65}, {"state": "the path's end", "is": "a minimum", "energy_eV": -0.45, "lengths_Å": {"Si52–Cl86": 2.1, "Sn85–H76": 1.7, "Si52–H76": 5.01, "Sn85–Cl86": 3.73}, "bonded_neighbours_Å": {"Si52": "Cl86 2.10, Si57 2.34, Si59 2.34, Si47 2.35", "H76": "Sn85 1.70", "Sn85": "H76 1.70, Cl87 2.31, Cl89 2.31, Cl88 2.31", "Cl86": "Si52 2.10"}, "loewdin_charges_e": {"Si52": 0.36, "H76": -0.1, "Sn85": 1.19, "Cl86": -0.25, "mean of all atoms": 0.04}, "gap_eV": {"r²SCAN+rVV10": 2.07, "HSE06-D3(BJ)": 2.51}, "dipole_e_Å": -0.5}, {"state": "the surface after the step", "is": "a minimum", "lengths_Å": {"Si52–Cl86": 2.09}, "bonded_neighbours_Å": {"Si52": "Cl86 2.09, Si57 2.34, Si59 2.34, Si47 2.35", "Cl86": "Si52 2.09"}, "loewdin_charges_e": {"Si52": 0.37, "Cl86": -0.25, "mean of all atoms": 0.04}, "gap_eV": {"r²SCAN+rVV10": 2.07, "HSE06-D3(BJ)": 2.51}, "band_edges_from_the_vacuum_eV": {"r²SCAN+rVV10": {"highest_filled": -5.46, "lowest_empty": -3.39}, "HSE06-D3(BJ)": {"highest_filled": -5.7, "lowest_empty": -3.19}}, "dipole_e_Å": -0.11}, {"state": "the leaving gas", "is": "a molecule of SnHCl₃", "lengths_Å": {"Sn85–H76": 1.7}, "bonded_neighbours_Å": {"H76": "Sn85 1.70", "Sn85": "H76 1.70, Cl87 2.31, Cl88 2.31, Cl89 2.31"}, "loewdin_charges_e": {"H76": -0.08, "Sn85": 1.22, "mean of all atoms": 0.05}, "homo_lumo_gap_eV": {"r²SCAN+rVV10": 5.34, "HSE06-D3(BJ)": 6.28}}], "vibrations_at_its_top": {"method": "r²SCAN+rVV10, harmonic, with imaginary wavenumbers written as negative", "moving_atoms": "HCl4SiSn", "zero_point_energy_less_the_reactants_eV": -0.05, "wavenumbers_per_cm": [1278, 753, 600, 392, 381, 348, 326, 297, 236, 211, 166, 150, 146, 125, 88, 57, 56, 43, 40, 25, -122]}, "positions_Å": {"the saddle": "Si47 9.61 8.17 13.07; Si52 9.61 9.69 15.00; Si57 7.62 10.92 14.87; Si59 11.60 10.92 14.87; H76 9.61 8.04 15.99; Sn85 9.61 7.77 17.83; Cl86 9.61 10.32 17.45; Cl87 11.66 8.04 18.89; Cl88 7.56 8.04 18.88; Cl89 9.61 5.40 18.00", "the surface after the step": "Si47 9.61 8.15 12.98; Si52 9.61 9.57 14.85; Si57 7.67 10.89 14.87; Si59 11.54 10.89 14.87; Cl86 9.61 8.45 16.61"}}, {"sort": "exchange of its Cl with the face's Si–H", "equation": "Si–H* + SnCl₄ → Si–SnCl₃* + HCl", "reacting_bonds": {"where_the_path's_search_began": "at a SiH bonded to three Si, with that group's own hydrogen", "bonds_to_form": ["H73–Cl87", "Sn85–Si49"], "bonds_to_break": ["Si49–H73"], "bonds_free_to_break_or_stay": ["Sn85–Cl87"]}, "outcome": "One saddle was found on the path.", "values": [{"quantity": "barrier, from the bound molecule to the highest saddle", "eV": {"r²SCAN+rVV10": 1.83, "HSE06-D3(BJ)": 1.84, "optB88-vdW": 1.76, "rev-vdW-DF2": 1.7}, "agreement": "The slab's 4 methods with dispersion span 0.14 eV, or 8% of r²SCAN+rVV10's value."}, {"quantity": "energy of the highest saddle, from the reactants apart", "eV": {"r²SCAN+rVV10": 1.49, "HSE06-D3(BJ)": 1.36, "optB88-vdW": 1.29, "rev-vdW-DF2": 1.36}, "agreement": "The slab's 4 methods with dispersion agree on the sign, and span 0.20 eV, or 13% of r²SCAN+rVV10's value."}, {"quantity": "reaction energy with all the products on the surface, from the reactants apart", "eV": {"r²SCAN+rVV10": -0.3, "HSE06-D3(BJ)": -0.61, "optB88-vdW": -0.51, "rev-vdW-DF2": -0.4}, "agreement": "The slab's 4 methods with dispersion agree on the sign, and span 0.31 eV, or 103% of r²SCAN+rVV10's value."}, {"quantity": "reaction energy with the by-product in the gas, from the reactants apart", "eV": {"r²SCAN+rVV10": -0.03, "HSE06-D3(BJ)": -0.33, "optB88-vdW": -0.2, "rev-vdW-DF2": -0.14}, "agreement": "The slab's 4 methods with dispersion agree on the sign, and span 0.30 eV."}, {"quantity": "desorption energy of the by-product, which includes the surface's relaxation afterwards, with no barrier searched for", "eV": {"r²SCAN+rVV10": 0.27, "HSE06-D3(BJ)": 0.28, "optB88-vdW": 0.32, "rev-vdW-DF2": 0.26}, "agreement": "The slab's 4 methods with dispersion agree on the sign, and span 0.06 eV, or 22% of r²SCAN+rVV10's value."}], "states": [{"state": "the saddle", "is": "a saddle", "energy_eV": 1.49, "lengths_Å": {"H73–Cl87": 1.72, "Sn85–Si49": 2.81, "Si49–H73": 1.79, "Sn85–Cl87": 2.63}, "angles_deg": {"Si49–H73–Cl87": 172, "Sn85–Cl87–H73": 56, "H73–Si49–Sn85": 52, "Cl87–Sn85–Si49": 80}, "imaginary_wavenumber_per_cm": 922, "bonded_neighbours_Å": {"Si49": "H73 1.79, Si56 2.35, Si58 2.35, Si46 2.44, Sn85 2.81", "H73": "Si49 1.79", "Sn85": "Cl89 2.32, Cl88 2.32, Cl86 2.37, Cl87 2.63, Si49 2.81", "Cl87": "Sn85 2.63"}, "loewdin_charges_e": {"Si49": -0.07, "H73": 0.1, "Sn85": 1.17, "Cl87": -0.3, "mean of all atoms": 0.04}, "gap_eV": {"r²SCAN+rVV10": 0.96, "HSE06-D3(BJ)": 1.4}, "dipole_e_Å": -0.62}, {"state": "the path's end", "is": "a minimum", "energy_eV": -0.3, "lengths_Å": {"H73–Cl87": 1.29, "Sn85–Si49": 2.61, "Si49–H73": 5.43, "Sn85–Cl87": 4.52}, "bonded_neighbours_Å": {"Si49": "Si58 2.35, Si56 2.35, Si46 2.37, Sn85 2.61", "H73": "Cl87 1.29", "Sn85": "Cl89 2.33, Cl86 2.34, Cl88 2.36, Si49 2.61", "Cl87": "H73 1.29"}, "loewdin_charges_e": {"Si49": -0.03, "H73": 0.25, "Sn85": 0.99, "Cl87": -0.21, "mean of all atoms": 0.04}, "gap_eV": {"r²SCAN+rVV10": 2.03, "HSE06-D3(BJ)": 2.46}, "dipole_e_Å": -0.69}, {"state": "the surface after the step", "is": "a minimum", "lengths_Å": {"Sn85–Si49": 2.61}, "bonded_neighbours_Å": {"Si49": "Si56 2.35, Si58 2.35, Si46 2.37, Sn85 2.61", "Sn85": "Cl89 2.34, Cl88 2.34, Cl86 2.34, Si49 2.61"}, "loewdin_charges_e": {"Si49": -0.03, "Sn85": 1.01, "mean of all atoms": 0.04}, "gap_eV": {"r²SCAN+rVV10": 2.04, "HSE06-D3(BJ)": 2.48}, "band_edges_from_the_vacuum_eV": {"r²SCAN+rVV10": {"highest_filled": -6.25, "lowest_empty": -4.21}, "HSE06-D3(BJ)": {"highest_filled": -6.5, "lowest_empty": -4.03}}, "dipole_e_Å": -0.67}]}], "other_sorts_that_were_searched": [{"sort": "scission of its Sn–Cl bond", "equation": "SnCl₄ → SnCl₃* + Cl*, opening one of the face's Si–Si bonds", "outcome": "DFT followed it, but its top, its product or its rate was unsound, so its values are left out. As calculated it wasn't clearly faster than those that are given, though it might be."}], "rates": {"about": "Rates are by transition-state theory, from each named method's energies on r²SCAN+rVV10's structures, with a value for each temperature. The spread is the range of the methods' logarithms. rev-vdW-DF2 and optB88-vdW are close kin, so their agreement shows little. Gases are ideal, with their translation, rigid rotation, symmetry number and spin. Calculated vibrations are r²SCAN+rVV10's harmonic ones, of the whole molecule and of the surface's light atoms that it engages. A small imaginary one counts as real, and any under 50 cm⁻¹ is raised to that. Estimated vibrations come from a rule of ours, which turns a gas's rigid motions into soft vibrations and is fitted to calculated ones, so their prefactors are only typical ones. On 919 calculated states, most of them outside that fit, it misses the free energy's thermal part by 12% on average (about 13-fold in a rate at 280 °C), and by far more with bulky ligands, so it's shifted to match a like calculated state where there is one. Every site is taken to cover 0.2 nm², to match the calculated one, to ignore its neighbours and to trap each molecule that strikes it while it's empty. Desorption follows from that by detailed balance. “At once” marks a constant over kT/h, about 10¹³ s⁻¹, where this theory fails and no spread is given. A reaction's rate is how fast an unreacted site is converted for good, if that were its only reaction. A product can fall back until its by-product leaves, or until a further step uses it up, which is assumed to take a second. Only the time that a site spends unreacted is counted, so a rate can exceed that step's. The rate includes the wait for a molecule, so it can't exceed the collisions, and methods that all reach that limit may still differ on the barrier. Tunnelling, other conformers and a weakly bound molecule's free gliding are left out, so the spread isn't the whole error. These are single steps on an ideal face, and not rates of growth.", "celsius": [150, 250, 350, 450], "gas_pressure_Pa": 10, "log10_collisions_with_a_site_per_second": [4.2, 4.2, 4.1, 4.1], "the_whole_molecule": {"vibrations": "calculated", "entropy_of_adsorption_J_per_mol_K_at_250_C_and_1_bar": -154, "desorption": {"log10_rate_constant_per_second": {"r²SCAN+rVV10": ["at once", "at once", "at once", "at once"], "rev-vdW-DF2": ["at once", "at once", "at once", "at once"], "optB88-vdW": [11.6, 12.5, 13.0, "at once"], "HSE06-D3(BJ)": [11.5, 12.4, 12.9, "at once"], "ωB97M-V": [12.2, 13.0, "at once", "at once"]}}, "log10_share_of_sites_taken_if_it_did_not_react": {"r²SCAN+rVV10": [-9.0, -9.6, -9.9, -10.2], "rev-vdW-DF2": [-9.1, -9.6, -10.0, -10.3], "optB88-vdW": [-7.4, -8.3, -8.9, -9.3], "HSE06-D3(BJ)": [-7.3, -8.2, -8.8, -9.2], "ωB97M-V": [-8.0, -8.8, -9.3, -9.7], "spread": [1.8, 1.4, 1.2, 1.1]}}, "reactions": [{"equation": "Si–H* + SnCl₄ → Si–Cl* + SnHCl₃", "vibrations": "calculated", "over_its_transition_state_from_the_bound_molecule": {"log10_prefactor_per_second_at_250_C": 12.1, "arrhenius_activation_energy_eV_at_250_C": {"r²SCAN+rVV10": 1.34, "rev-vdW-DF2": 1.21, "optB88-vdW": 1.23, "HSE06-D3(BJ)": 1.35}, "log10_rate_constant_per_second": {"r²SCAN+rVV10": [-3.8, -0.7, 1.3, 2.8], "rev-vdW-DF2": [-2.3, 0.5, 2.4, 3.7], "optB88-vdW": [-2.5, 0.3, 2.2, 3.6], "HSE06-D3(BJ)": [-3.9, -0.8, 1.3, 2.8], "spread": [1.6, 1.3, 1.1, 0.9]}}, "log10_reverse_rate_constant_per_second": {"r²SCAN+rVV10": [-5.4, -2.1, 0.1, 1.7], "rev-vdW-DF2": [-4.4, -1.3, 0.8, 2.4], "optB88-vdW": [-4.3, -1.2, 0.9, 2.4], "HSE06-D3(BJ)": [-6.2, -2.8, -0.4, 1.3], "spread": [1.9, 1.6, 1.3, 1.1]}, "desorption_of_its_by_product": {"log10_rate_constant_per_second": {"r²SCAN+rVV10": ["at once", "at once", "at once", "at once"], "rev-vdW-DF2": ["at once", "at once", "at once", "at once"], "optB88-vdW": ["at once", "at once", "at once", "at once"], "HSE06-D3(BJ)": [12.9, "at once", "at once", "at once"]}}, "log10_chance_that_a_colliding_molecule_reacts_before_it_leaves": {"r²SCAN+rVV10": [-16.9, -14.4, -12.7, -11.4], "rev-vdW-DF2": [-15.5, -13.3, -11.8, -10.6], "optB88-vdW": [-14.1, -12.2, -10.8, -9.8], "HSE06-D3(BJ)": [-15.4, -13.2, -11.7, -10.6], "spread": [2.8, 2.2, 1.9, 1.6]}, "log10_rate_per_site_per_second_if_it_were_the_only_reaction": {"r²SCAN+rVV10": [-12.7, -10.3, -8.6, -7.4], "rev-vdW-DF2": [-11.3, -9.2, -7.7, -6.6], "optB88-vdW": [-9.9, -8.0, -6.7, -5.7], "HSE06-D3(BJ)": [-11.2, -9.0, -7.6, -6.5], "spread": [2.8, 2.3, 1.9, 1.7]}}, {"equation": "Si–H* + SnCl₄ → Si–SnCl₃* + HCl", "vibrations": "calculated and estimated", "over_its_transition_state_from_the_bound_molecule": {"log10_prefactor_per_second_at_250_C": 12.1, "log10_rate_constant_per_second": {"r²SCAN+rVV10": [-9.1, -5.0, -2.3, -0.3], "rev-vdW-DF2": [-7.5, -3.7, -1.2, 0.7], "optB88-vdW": [-8.2, -4.4, -1.7, 0.2], "HSE06-D3(BJ)": [-9.2, -5.1, -2.4, -0.3], "spread": [1.7, 1.4, 1.2, 1.0]}}, "log10_rate_per_site_per_second_if_it_were_the_only_reaction": {"r²SCAN+rVV10": [-18.0, -14.6, -12.2, -10.5], "rev-vdW-DF2": [-16.5, -13.4, -11.2, -9.6], "optB88-vdW": [-15.7, -12.7, -10.6, -9.1], "HSE06-D3(BJ)": [-16.5, -13.4, -11.2, -9.6], "spread": [2.3, 1.9, 1.6, 1.4]}}]}, "run_times": ["placing of the adsorbate's starts, by geometry alone: 2 s on 4 vCPUs (AMD EPYC).", "relaxations with a learned potential, and not DFT, 2 runs (89 atoms): 1 to 19 s each on one shared H100.", "anneals by molecular dynamics, and relaxations with a learned potential, and not DFT, 4 runs (84 to 89 atoms): 38 to 71 s each on one shared H100.", "search for poses with the learned potential PET-MAD-S 1.6.0 and D3 (89 atoms): 1,072 s on 16 vCPUs (AMD EPYC).", "r²SCAN+rVV10 relaxation, with the learned potential PET-MAD choosing the steps, 14 runs (84 to 89 atoms): 35 to 105 s each on 16 vCPUs (AMD EPYC, Intel Xeon).", "r²SCAN+rVV10 single point, with a search for lower electronic states, 18 runs (84 to 89 atoms): 52 to 362 s each on 16 vCPUs (AMD EPYC, Intel Xeon).", "r²SCAN+rVV10 relaxation of a molecule in the DFT code, with the learned potential PET-MAD choosing the steps, 3 runs (2 to 5 atoms): 15 to 52 s each on 8 vCPUs (AMD EPYC, Intel Xeon).", "r²SCAN+rVV10 single point of a molecule in the DFT code, with a search for lower electronic states, 3 runs (2 to 5 atoms): 21 to 56 s each on 8 vCPUs (AMD EPYC, Intel Xeon).", "search for the step's paths with the learned potential PET-MAD and D3(BJ), 3 runs (89 atoms): 1,152 to 6,426 s each on 16 vCPUs (AMD EPYC).", "first guesses at the step's saddles with the learned potential PET-MAD and D3(BJ), 3 runs (89 atoms): 192 to 362 s each on 16 vCPUs (AMD EPYC, Intel Xeon).", "searches for saddles and their ends with a learned potential, and not DFT, 9 runs (89 atoms): 5 to 270 s each on one shared H100.", "turning groups about their bonds, with no energies, 3 runs: 2 to 3 s each on 4 vCPUs (AMD EPYC).", "checks of the proposed structures with the learned potential PET-MAD and D3(BJ), 3 runs (89 atoms): 53 to 218 s each on 8 vCPUs (Intel Xeon).", "r²SCAN+rVV10 search for saddles and their ends in the DFT code, with the learned potential PET-MAD choosing the steps, 3 runs (89 atoms): 1,050 to 3,143 s each on 32 vCPUs (Intel Xeon).", "rev-vdW-DF2 single point of a molecule in the DFT code, with a search for lower electronic states, 3 runs (2 to 5 atoms): 15 to 32 s each on 8 vCPUs (AMD EPYC, Intel Xeon).", "optB88-vdW single point of a molecule in the DFT code, with a search for lower electronic states, 3 runs (2 to 5 atoms): 17 to 43 s each on 8 vCPUs (AMD EPYC, Intel Xeon).", "HSE06-D3(BJ) single point of a molecule in the DFT code, with a search for lower electronic states, 3 runs (2 to 5 atoms): 18 to 35 s each on 8 vCPUs (AMD EPYC, Intel Xeon).", "rev-vdW-DF2 single point, with a search for lower electronic states, 2 runs (84 to 89 atoms): 33 to 85 s each on 16 vCPUs (AMD EPYC, Intel Xeon).", "optB88-vdW single point, with a search for lower electronic states, 2 runs (84 to 89 atoms): 45 to 82 s each on 16 vCPUs (AMD EPYC).", "HSE06-D3(BJ) single point, with a search for lower electronic states, 2 runs (84 to 89 atoms): 248 to 703 s each on 16 vCPUs (AMD EPYC, Intel Xeon).", "rev-vdW-DF2 single points on 4 structures in the DFT code, with a search for lower electronic states, 2 runs (89 atoms): 241 to 518 s each on 16 vCPUs (AMD EPYC, Intel Xeon).", "optB88-vdW single points on 4 structures in the DFT code, with a search for lower electronic states, 2 runs (89 atoms): 219 to 603 s each on 16 vCPUs (AMD EPYC, Intel Xeon).", "HSE06-D3(BJ) single points on 4 structures in the DFT code, with a search for lower electronic states, 2 runs (89 atoms): 1,198 to 2,072 s each on 16 vCPUs (AMD EPYC, Intel Xeon).", "rev-vdW-DF2 single points on 3 structures in the DFT code, with a search for lower electronic states (89 atoms): 160 s on 16 vCPUs (AMD EPYC).", "optB88-vdW single points on 3 structures in the DFT code, with a search for lower electronic states (89 atoms): 198 s on 16 vCPUs (AMD EPYC).", "HSE06-D3(BJ) single points on 3 structures in the DFT code, with a search for lower electronic states (89 atoms): 855 s on 16 vCPUs (AMD EPYC).", "r²SCAN+rVV10 force constants by finite differences in the DFT code, 5 runs (84 to 89 atoms): 102 to 2,634 s each on 16 vCPUs (AMD EPYC, Intel Xeon).", "r²SCAN+rVV10 force constants by finite differences in the DFT code, 2 runs (5 atoms): 156 to 447 s each on 8 vCPUs (AMD EPYC, Intel Xeon).", "ωB97M-V single point, with a search for lower electronic states, 2 runs (84 to 89 atoms): 3,301 to 3,573 s each on 16 vCPUs (Intel Xeon).", "ωB97M-V single point of a molecule in the DFT code, with a search for lower electronic states (5 atoms): 160 s on 8 vCPUs (Intel Xeon).", "single points of a molecule or a capped cluster in HSE06-D3(BJ), ωB97M-V, r²SCAN+rVV10, in a triple-zeta basis, in the DFT code, 7 runs (5 to 19 atoms): 4 to 57 s each on 8 vCPUs (AMD EPYC, Intel Xeon).", "CCSD(T) of a molecule or a capped cluster in a triple-zeta basis, with MP2 in a quadruple-zeta one, in the DFT code, 3 runs (5 to 14 atoms): 27 to 102 s each on 8 vCPUs (AMD EPYC, Intel Xeon).", "CCSD(T) of a molecule or a capped cluster in a triple-zeta basis, with MP2 in a quadruple-zeta one, in the DFT code (5 atoms): 21 s on 16 vCPUs (Intel Xeon).", "CCSD(T) of a molecule or a capped cluster in a triple-zeta basis, with MP2 in a quadruple-zeta one, in the DFT code, 3 runs (19 atoms): 54 to 135 s each on 32 vCPUs (AMD EPYC, Intel Xeon)."]}